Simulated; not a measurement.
{"formula": "NpPu2As2N2", "space_group": "C2/m", "property": "band gap", "method": {"name": "HSE06, without phonons or spin–orbit coupling", "program": "dft"}, "notes": ["HSE06 exaggerates a metal's splitting of the spins, and can make a half-metal of one that really has no such gap, or no moments.", "The calculation keeps the crystal's symmetry, so it could miss a gap that needs orbitals or charges to order, or atoms to pair.", "The remaining notes are on the crystal's structure and ground state.", "A partly filled 5f shell has several states in r²SCAN, and a calculation can end in one that is up to 0.1 eV per atom above the lowest, with another gap and another ranking of the magnetic orders. In our tests, r²SCAN's volumes for metals with moments on uranium, plutonium or americium ran from 6% too small to 15% too large.", "The ground state's moments on neptunium and plutonium are the spins alone, without the orbital moments that spin–orbit coupling brings. The real moments on neptunium and plutonium, and their order, may be quite different, and in many such metals they vanish.", "DFT can miss strong correlation in the 5f bands of neptunium and plutonium, so the real states at the Fermi level may be quite different.", "r²SCAN can give a metal moments that are too large, or that the real one lacks, and can choose the wrong order."], "caution": "Some of these results are doubtful; see the notes after them.", "values": {"band_gap_eV": 0.0, "gap_of_one_spin_eV": 1.43}, "structure": {"cell": {"a": 11.746, "b": 3.921, "c": 6.983, "beta": 121.03}, "sites": [["Np", "2a", 0, 0, 0], ["Pu", "4i", 0.188, 0, 0.7319], ["As", "4i", 0.4359, 0, 0.6608], ["N", "4i", 0.1911, 0, 0.0828]], "relaxed_in": "r²SCAN", "starting_structure": "a calculated one from the Alexandria database"}, "ground_state": {"method": "r²SCAN", "program": "dft", "energy_above_hull_meV_per_atom": 0, "band_gap_eV": 0.0, "band_gap_with_spin_orbit_eV": 0.0, "magnetic_order": "ferromagnetic", "kind_of_order_is_decided_in_this_method": false}, "notes_on_the_results": {"notes": ["It is a half-metal in HSE06: the minority spin has a gap of 1.43 eV, with the Fermi level about 0.1 eV above the gap's lower edge.", "HSE06's state is the lower of two that were found with the d or f orbitals filled differently, by 26 meV per atom.", "In r²SCAN it is a half-metal too.", "The remaining notes are on the crystal's structure and ground state.", "The magnetic order is undecided, since the lowest states are too close to rank with confidence."], "on_the_method": {"known_error": "In our tests HSE06 and r²SCAN disagreed on which magnets are half-metals, as on Co₂MnSi and Co₂FeSi, and we have no test of one spin's gap against measurement."}}, "run_times": {"this_property": ["HSE06 single point with band energies, 4 runs (7 atoms, 108 k-points, bands at 12 k-points, spin-polarised): 14 to 38 min each on 16 vCPUs (Intel Xeon), summing to 90 min.", "PBEsol+U single point, 3 runs (7 atoms, 30 k-points, spin-polarised): 21 to 80 s each on 4 vCPUs (Intel Xeon), summing to 2.4 min.", "PBEsol+U search for the lowest filling of the orbitals (7 atoms, 30 k-points, spin-polarised, light settings): 3.7 min on 4 vCPUs (Intel Xeon).", "Together these used 24 vCPU-hours."]}}